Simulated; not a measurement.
{"formula": "Co(VO)2(PO4)2", "space_group": "P2_1/c", "property": "relaxed structure and formation energy", "method": {"name": "r²SCAN+U (U = 2.3 eV on Co and 1 eV on V)", "program": "dft", "known_error": "On oxides and halides with a U in our tests, it missed measured formation enthalpies by 0.03 eV per atom and volumes by 1% on average. Its competing phases and elements may have used any of our builds. Put on one zero, their energies agreed within 0.13 meV per atom in nine of ten, but about one magnetic run in fifty ended in another state."}, "notes": ["A learned potential took the relaxation's first steps, and DFT finished it. No distortion of lower symmetry was looked for, except any that an order of spins or orbitals brings, so the crystal may be unstable against one.", "The hull is built from a list of measured and predicted phases of these elements, in the same method. Most of those were relaxed by a learned potential and then loosely by DFT, which in a few left the potential's cell as it was.", "The energies of the metals with a U, and of O₂, F₂ and Cl₂, each have a shift that is fitted to measured formation enthalpies.", "A label such as O1 counts that element's sites, in the structure's order.", "The formation energy is relative to Co's fitted energy, V's fitted energy, black P (measured enthalpies usually start from red P or else from white P, which lies higher) and O₂'s fitted energy.", "Its gap is called direct or indirect in the zone of the magnetic cell, which is twice as large as the crystal's primitive cell and folds its bands.", "In our tests on oxides, the gap in r²SCAN with a U missed measured ones by 0.5 eV on average, and was about as often too wide as too narrow.", "r²SCAN+U can choose the wrong magnetic order, or give one to a crystal that really has none."], "caution": "Some of these results are doubtful; see the notes after them.", "values": {"formation_energy_eV_per_atom": -2.377, "energy_above_hull_meV_per_atom": 0, "band_gap_eV": 1.76, "gap_is_direct": true, "least_direct_gap_eV": 1.76, "density_g_per_cm3": 3.75, "volume_Å3_per_atom": 11.31, "magnetic_order": "antiferromagnetic", "kind_of_order_is_decided_in_this_method": true, "net_moment_μB_per_formula_unit": 0.0, "dimensions_of_bonding": 3, "is_polar": false, "nearest_neighbours_Å": {"P–O": 1.52, "V–O": 1.65, "Co–O": 2.06}, "neighbours": {"Co": "6 O (2 at 2.06, 2 at 2.08 and 2 at 2.09 Å) [CoO₆ octahedron, angles 78 to 102°]", "V": "6 O (1 at 1.65 and 5 at 1.90 to 2.27 Å) [VO₆ octahedron, uneven bonds, angles 74 to 104°]", "P": "4 O (2 at 1.52 and 2 at 1.55 Å)", "O1 and O2": "1 P at 1.55 Å, 1 V at 2.04 Å and 1 Co at 2.06 to 2.09 Å", "O3": "2 V at 1.65 and 2.27 Å and 1 Co at 2.08 Å", "O4 and O5": "1 P at 1.52 Å and 1 V at 1.90 to 1.91 Å (P–O–V 148 to 152°)"}, "shortest_distances_of_other_pairs_Å": {"Co–V": 2.9, "V–V": 3.7}, "lowest_mixture_of_other_formulas": [{"formula": "V4O5(PO4)2", "space_group": "P1", "share_of_atoms": 0.422, "formation_energy_eV_per_atom": -2.478, "structure_is_from": "the Materials Project"}, {"formula": "Co3(PO4)2", "space_group": "P2_1/c", "share_of_atoms": 0.289, "formation_energy_eV_per_atom": -2.041, "structure_is_from": "the Materials Project"}, {"formula": "VO(PO4)", "space_group": "P4/n", "share_of_atoms": 0.156, "formation_energy_eV_per_atom": -2.397, "structure_is_from": "the Materials Project"}, {"formula": "VPO4", "space_group": "Cmcm", "share_of_atoms": 0.133, "formation_energy_eV_per_atom": -2.574, "structure_is_from": "the Materials Project"}], "energy_above_that_mixture_meV_per_atom": -25}, "structure": {"cell": {"a": 7.289, "b": 7.304, "c": 7.356, "beta": 119.97}, "sites": [["Co", "2a", 0, 0, 0], ["V", "4e", 0.2623, 0.2228, 0.4611], ["P", "4e", 0.252, 0.6234, 0.249], ["O", "4e", 0.0538, 0.7489, 0.1452], ["O", "4e", 0.2274, 0.0027, 0.9058], ["O", "4e", 0.2358, 0.1609, 0.2328], ["O", "4e", 0.2658, 0.5083, 0.0849], ["O", "4e", 0.4406, 0.7512, 0.3601]], "relaxed_in": "r²SCAN+U (U = 2.3 eV on Co and 1 eV on V)", "before_relaxation": {"source": "a calculated one from the Materials Project", "space_group": "P2_1/c", "cell": {"a": 7.361, "b": 7.456, "c": 7.425, "beta": 119.73}, "sites": [["Co", "2a", 0, 0, 0], ["V", "4e", 0.2595, 0.2246, 0.4628], ["P", "4e", 0.2515, 0.6204, 0.2501], ["O", "4e", 0.0566, 0.7456, 0.1447], ["O", "4e", 0.2194, 0.0048, 0.9017], ["O", "4e", 0.2301, 0.1608, 0.2287], ["O", "4e", 0.2725, 0.5055, 0.0903], ["O", "4e", 0.441, 0.7438, 0.3665]]}}, "notes_on_the_results": {"notes": ["Through its 6 O, Co shares faces with 2 V, and corners with 2 V and 4 P. Through its 6 O, V shares a face with 1 Co, and corners with 1 Co, 2 V (V–O–V 141°) and 4 P. Through its 4 O, P shares corners with 2 Co and 4 V.", "Another structure of this formula, one from the Materials Project in space group P2_1/c too, lies 5 meV per atom below the crystal, which counts as a tie, and has nearly the same volume.", "Occupations of the d shells' natural orbitals, out of 1 for each spin, with U = 2.3 eV on Co and 1 eV on V: Co, majority 1.00 × 2, 0.99 × 2, 0.98 and minority 0.99, 0.98, 0.12, 0.11, 0.04; V, majority 0.99, 0.35, 0.28, 0.27, 0.22 and minority 0.30, 0.23, 0.22, 0.18, 0.10.", "The electrons with a U may settle in several states, and this is the lowest that a search found in this cell."]}, "run_times": {"relaxation_and_ground_state": ["The learned potential PET-OMat, first guess at the structure, which DFT may not use (30 atoms): 9 s on 4 vCPUs (AMD EPYC).", "r²SCAN+U single point, 31 runs (spin-polarised): from 10 s (30 atoms, 36 k-points, light settings) to 99 s (60 atoms, 72 k-points) on 16 vCPUs (AMD EPYC), summing to 15 min.", "r²SCAN+U single point (30 atoms, 36 k-points, light settings): 14 s on 4 vCPUs (AMD EPYC).", "r²SCAN+U search for the lowest filling of the orbitals, 2 runs (spin-polarised, light settings): 77 s (60 atoms, 4 k-points) and 7.2 min (30 atoms, 8 k-points) on 4 vCPUs (AMD EPYC).", "r²SCAN+U relaxation (30 atoms, 36 k-points, spin-polarised, 8 steps): 29 s on 16 vCPUs (AMD EPYC).", "r²SCAN+U single point, 2 runs (60 atoms, 18 k-points, spin-polarised, light settings): 26 to 27 s each on 16 vCPUs (AMD EPYC).", "r²SCAN+U single point with band energies, 3 runs (60 atoms, 72 k-points, spin-polarised): from 90 s (bands at 11 k-points) to 2.4 min (bands at 38 k-points) on 16 vCPUs (AMD EPYC), summing to 6.3 min.", "Together these used 6.6 vCPU-hours."]}}